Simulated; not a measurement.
{"material": "Sb(0001) on PbWO₄(101) (scheelite structure)", "family": "metal films on oxides and halides", "design": {"metal": "Sb(0001)", "substrate": "PbWO4(101)"}, "interface": "Sb(0001) on PbWO₄(101) (scheelite structure)", "metal_structure": "α-arsenic", "model": "A clean film on a clean face, at 0 K. It is strained to a common cell with at least six of its atoms to a layer, and never to a smaller one or a multiple of that, even where the two lattices match, so it usually meets the face at many different sites. The work of adhesion is the work to part them, or twice the metal's surface energy if that is less. The contact angle follows from it by the Young–Dupré equation.", "method": "r²SCAN+rVV10 with PAW, in the DFT code. The learned potential PET-MAD searched for the face's reconstruction and the film's placing, and DFT relaxed the lowest that it found, with the ceramic's lower half held and the film's outer layers rigid. There is no dipole correction. Each material's crystal, the ceramic's surface energy and the metal's were calculated once beforehand, and aren't among this design's timed runs. The crystals are from the DFT code, and a surface energy whose method isn't given above is from the DFT code.", "check_against_measurements": {"summary": "The work of adhesion was compared with published wetting, mostly read at second hand (Harding 1970, Ogino 1973, Li 1992, Gladkikh 2015, and others). Nearly all is of liquid drops, whose works were divided by 0.78, the median ratio of the liquids' measured tensions to the calculated surface energies. On 46 pairs, changes were 0.73 J/m² off, against 0.84 for predicting none, but changes of substrate alone were no better than predicting none, and Fe, Co and Ni on silica came out about 1 J/m² too low. So the least change is supported only for a change of metal. A single contact angle, fitted to all pairs, does better, at 0.60. Pairs that reacted in the laboratory were left out, though some are allowed here, such as Ti on MgO. The angle was not scored, and the height and the barrier are unchecked. Three pairs that were found later, on Y₂O₃ and BaTiO₃, were missed by 0.4 to 0.6 J/m², and leave those figures nearly as they are. Only 16 of the listed crystals were compared, so the rest are unchecked, as are films of Sb, Bi and compounds.", "properties": {"work of adhesion": {"bar": "missed, with an error in a change of 0.73 J/m² where at most 0.45 was allowed, and 73% of signs right where 80% were needed", "least_change_taken_as_resolved": "0.8 J/m²"}}, "failed": {"a work of adhesion's change between two substrates": "an error in a change of 0.68 J/m², against a bar of 0.45 and 0.60 for predicting no change"}}, "warnings": ["To fit the cell, the film is strained by over 7% in one direction, far more than a thick film would hold. The work to part is that strained film's, while the metal's surface energy, which sets the contact angle and caps the work of adhesion, is the unstrained one.", "There is no Hubbard U, and no spin unless the metal is a magnet, so electrons that pass to the oxide's cations are poorly described.", "There is no spin–orbit coupling, which weakens the bonds of metallic bismuth, and lowers the conduction edge of a compound of lead or bismuth."], "work_of_adhesion_J_per_m2": 0.24, "work_to_part_J_per_m2": 0.24, "work_to_part_before_sides_relax_J_per_m2": 0.26, "work_to_part_by_PET_MAD_J_per_m2": 0.09, "given_back_as_sides_relax_J_per_m2": {"film": 0.01, "ceramic": 0.01}, "contact_angle_degrees": 101, "metal_surface_energy_J_per_m2": 0.3, "ceramic_surface_energy_mean_of_both_faces_J_per_m2": 0.5, "first_layer_above_highest_ceramic_atom_angstrom": 2.9, "first_layer_to_nearest_ceramic_atom": {"Sb–Pb": {"least_angstrom": 3.42, "mean_angstrom": 3.92, "film_atoms": 9, "film_atoms_near_the_least": 3, "near_means_within_angstrom": 0.35}, "Sb–O": {"least_angstrom": 3.07, "mean_angstrom": 3.65, "film_atoms": 9, "film_atoms_near_the_least": 2, "near_means_within_angstrom": 0.35}, "Sb–W": {"least_angstrom": 4.13, "mean_angstrom": 4.78, "film_atoms": 9, "film_atoms_near_the_least": 2, "near_means_within_angstrom": 0.35}}, "in_the_top_angstrom_of_a_cell_of_the_bare_face": "3 O and 1 Pb", "area_angstrom2": 143.1, "film_principal_strains": [0.0655, -0.0803], "angle_as_laid_between_film_shortest_in_plane_bond_and_face_shortest_repeat_degrees": 29.0, "k_mesh": [4, 2, 1], "electron_barrier_with_HSE06_edges_eV": 2.28, "ceramic_HSE06_gap_on_its_mesh_eV": 4.37, "barrier_range_over_the_middle_atoms_eV": 0.22, "barrier_definition": "The bulk's HSE06 conduction edge, lined up on the electrostatic potential at the slab's middle atoms, less the slab's r²SCAN+rVV10 Fermi level. The range is the span of those atoms' line-ups. That span is between single sites of a thin, relaxed slab, and isn't the mean's error. In 173 test designs the innermost atoms alone moved the mean by at most about 0.25 eV.", "crystals": ["PbWO₄ is indexed in I41/a, with a = 5.452 Å, c = 11.933 Å, as DFT relaxed it. It started from the Crystallography Open Database's entry 9009813, which PET-MAD relaxed first.", "Sb is indexed in R-3m, with a = 4.328 Å, c = 11.344 Å, as DFT relaxed it. It started from the Crystallography Open Database's entry 9009655, which PET-MAD relaxed first."], "structure_relaxed_by_PET_MAD": {"cell_angstrom": [[-5.011, 5.035, 0.0], [-13.381, -15.105, 0.0], [0.0, 0.0, 32.059]], "elements": ["Pb", "Pb", "Pb", "Pb", "O", "O", "O", "O", "O", "O", "O", "O", "O", "O", "O", "O", "W", "W", "W", "W", "O", "O", "O", "O", "O", "O", "O", "O", "W", "W", "W", "W", "O", "O", "O", "O", "O", "O", "O", "O", "O", "O", "O", "O", "Pb", "Pb", "Pb", "Pb", "Pb", "Pb", "Pb", "Pb", "O", "O", "O", "O", "O", "O", "O", "O", "O", "O", "O", "O", "W", "W", "W", "W", "O", "O", "O", "O", "O", "O", "O", "O", "W", "W", "W", "W", "O", "O", "O", "O", "O", "O", "O", "O", "O", "O", "O", "O", "Pb", "Pb", "Pb", "Pb", "Sb", "Sb", "Sb", "Sb", "Sb", "Sb", "Sb", "Sb", "Sb", "Sb", "Sb", "Sb", "Sb", "Sb", "Sb", "Sb", "Sb", "Sb", "Sb", "Sb", "Sb", "Sb", "Sb", "Sb", "Sb", "Sb", "Sb", "Sb", "Sb", "Sb", "Sb", "Sb", "Sb", "Sb", "Sb", "Sb", "Sb", "Sb", "Sb", "Sb", "Sb", "Sb", "Sb", "Sb", "Sb", "Sb", "Sb", "Sb", "Sb", "Sb", "Sb", "Sb", "Sb", "Sb"], "positions_angstrom": [[-10.671, -10.464, 5.634], [-8.578, -5.43, 5.634], [-17.774, -10.464, 5.634], [-6.486, -0.395, 5.634], [-11.074, -6.171, 5.5], [-8.982, -1.136, 5.5], [-13.167, -11.206, 5.5], [-1.878, -1.136, 5.5], [-13.804, -6.939, 6.036], [-6.701, -6.939, 6.036], [-15.897, -11.974, 6.036], [-4.608, -1.904, 6.036], [-15.727, -9.177, 6.412], [-8.623, -9.177, 6.412], [-4.438, 0.892, 6.412], [-6.531, -4.142, 6.412], [-12.147, -6.912, 6.676], [-10.054, -1.877, 6.676], [-14.239, -11.947, 6.676], [-2.95, -1.877, 6.676], [-11.57, -8.626, 6.914], [-9.478, -3.591, 6.914], [-13.663, -13.661, 6.914], [-7.385, 1.444, 6.914], [-11.231, -11.619, 7.589], [-9.138, -6.584, 7.589], [-4.953, 3.486, 7.589], [-7.046, -1.549, 7.589], [-15.661, -8.277, 7.921], [-8.557, -8.277, 7.921], [-4.372, 1.792, 7.921], [-6.465, -3.242, 7.921], [-12.035, -6.034, 8.24], [-9.942, -0.999, 8.24], [-14.127, -11.069, 8.24], [-2.839, -0.999, 8.24], [-14.034, -8.171, 8.644], [-11.941, -3.136, 8.644], [-2.745, 1.899, 8.644], [-4.838, -3.136, 8.644], [-16.682, -9.197, 9.067], [-9.578, -9.197, 9.067], [-5.393, 0.873, 9.067], [-7.486, -4.162, 9.067], [-12.115, -9.726, 9.182], [-10.022, -4.692, 9.182], [-0.826, 0.343, 9.182], [-7.93, 0.343, 9.182], [-13.468, -6.15, 10.432], [-6.374, -6.155, 10.442], [-15.577, -11.199, 10.406], [-4.292, -1.126, 10.418], [-11.05, -11.812, 10.502], [-8.966, -6.813, 10.535], [-4.791, 3.248, 10.528], [-6.876, -1.786, 10.529], [-11.627, -7.78, 10.994], [-9.543, -2.746, 10.981], [-13.725, -12.821, 10.944], [-2.451, -2.747, 10.948], [-13.584, -9.952, 11.413], [-11.515, -4.876, 11.434], [-2.31, 0.142, 11.383], [-4.428, -4.88, 11.405], [-12.082, -12.699, 11.646], [-9.988, -7.675, 11.703], [-5.829, 2.382, 11.681], [-7.904, -2.644, 11.694], [-16.501, -9.345, 11.964], [-9.408, -9.364, 12.034], [-5.241, 0.695, 12.008], [-7.325, -4.332, 12.043], [-14.036, -7.333, 12.674], [-6.943, -7.295, 12.72], [-2.763, 2.759, 12.659], [-4.851, -2.259, 12.692], [-13.48, -9.037, 12.958], [-11.399, -3.97, 12.984], [-2.217, 1.051, 12.932], [-4.281, -3.966, 12.95], [-9.885, -6.756, 13.211], [-7.809, -1.718, 13.196], [-12.0, -11.822, 13.177], [-5.726, 3.302, 13.187], [-11.834, -9.008, 13.638], [-9.742, -3.946, 13.639], [-13.963, -14.023, 13.626], [-7.619, 1.102, 13.56], [-14.562, -9.735, 14.158], [-12.465, -4.675, 14.192], [-3.313, 0.347, 14.116], [-5.319, -4.664, 14.183], [-10.009, -10.573, 13.962], [-7.918, -5.49, 13.998], [-17.113, -10.524, 13.919], [-5.815, -0.466, 13.973], [-14.379, -4.405, 17.307], [-15.13, -0.519, 17.213], [-17.921, -7.242, 17.202], [-18.675, -3.304, 17.179], [-21.44, -10.043, 17.244], [-22.203, -6.14, 17.391], [-25.007, -12.825, 17.22], [-20.728, -13.939, 17.245], [-24.26, -16.739, 17.214], [-17.653, -1.107, 18.757], [-13.373, -2.163, 18.785], [-16.163, -8.882, 18.77], [-16.952, -4.996, 18.736], [-19.751, -11.738, 18.833], [-20.405, -7.835, 18.8], [-23.264, -14.516, 18.738], [-23.998, -10.604, 18.762], [-27.529, -13.392, 18.745], [-15.655, -2.721, 21.268], [-11.384, -3.84, 21.268], [-19.185, -5.518, 21.268], [-14.915, -6.637, 21.268], [-22.716, -8.315, 21.268], [-18.445, -9.434, 21.268], [-26.246, -11.112, 21.268], [-21.975, -12.231, 21.268], [-25.506, -15.028, 21.268], [-13.985, -4.399, 22.778], [-14.725, -0.483, 22.778], [-17.515, -7.196, 22.778], [-18.255, -3.28, 22.778], [-21.045, -9.994, 22.778], [-21.786, -6.078, 22.778], [-24.576, -12.791, 22.778], [-20.305, -13.91, 22.778], [-23.835, -16.707, 22.778], [-17.325, -1.043, 25.049], [-13.055, -2.162, 25.049], [-15.845, -8.875, 25.049], [-16.585, -4.959, 25.049], [-19.375, -11.672, 25.049], [-20.115, -7.756, 25.049], [-22.905, -14.469, 25.049], [-23.646, -10.553, 25.049], [-27.176, -13.35, 25.049], [-15.655, -2.721, 26.559], [-11.384, -3.84, 26.559], [-19.185, -5.518, 26.559], [-14.915, -6.637, 26.559], [-22.716, -8.315, 26.559], [-18.445, -9.434, 26.559], [-26.246, -11.112, 26.559], [-21.975, -12.231, 26.559], [-25.506, -15.028, 26.559]]}, "structure_relaxed_by_DFT": {"cell_angstrom": [[-5.011, 5.035, 0.0], [-13.381, -15.105, 0.0], [0.0, 0.0, 32.059]], "elements": ["Pb", "Pb", "Pb", "Pb", "O", "O", "O", "O", "O", "O", "O", "O", "O", "O", "O", "O", "W", "W", "W", "W", "O", "O", "O", "O", "O", "O", "O", "O", "W", "W", "W", "W", "O", "O", "O", "O", "O", "O", "O", "O", "O", "O", "O", "O", "Pb", "Pb", "Pb", "Pb", "Pb", "Pb", "Pb", "Pb", "O", "O", "O", "O", "O", "O", "O", "O", "O", "O", "O", "O", "W", "W", "W", "W", "O", "O", "O", "O", "O", "O", "O", "O", "W", "W", "W", "W", "O", "O", "O", "O", "O", "O", "O", "O", "O", "O", "O", "O", "Pb", "Pb", "Pb", "Pb", "Sb", "Sb", "Sb", "Sb", "Sb", "Sb", "Sb", "Sb", "Sb", "Sb", "Sb", "Sb", "Sb", "Sb", "Sb", "Sb", "Sb", "Sb", "Sb", "Sb", "Sb", "Sb", "Sb", "Sb", "Sb", "Sb", "Sb", "Sb", "Sb", "Sb", "Sb", "Sb", "Sb", "Sb", "Sb", "Sb", "Sb", "Sb", "Sb", "Sb", "Sb", "Sb", "Sb", "Sb", "Sb", "Sb", "Sb", "Sb", "Sb", "Sb", "Sb", "Sb", "Sb", "Sb"], "positions_angstrom": [[-10.671, -10.464, 5.634], [-8.578, -5.43, 5.634], [-17.774, -10.464, 5.634], [-6.486, -0.395, 5.634], [-11.074, -6.171, 5.5], [-8.982, -1.136, 5.5], [-13.167, -11.206, 5.5], [-1.878, -1.136, 5.5], [-13.804, -6.939, 6.036], [-6.701, -6.939, 6.036], [-15.897, -11.974, 6.036], [-4.608, -1.904, 6.036], [-15.727, -9.177, 6.412], [-8.623, -9.177, 6.412], [-4.438, 0.892, 6.412], [-6.531, -4.142, 6.412], [-12.147, -6.912, 6.676], [-10.054, -1.877, 6.676], [-14.239, -11.947, 6.676], [-2.95, -1.877, 6.676], [-11.57, -8.626, 6.914], [-9.478, -3.591, 6.914], [-13.663, -13.661, 6.914], [-7.385, 1.444, 6.914], [-11.231, -11.619, 7.589], [-9.138, -6.584, 7.589], [-4.953, 3.486, 7.589], [-7.046, -1.549, 7.589], [-15.661, -8.277, 7.921], [-8.557, -8.277, 7.921], [-4.372, 1.792, 7.921], [-6.465, -3.242, 7.921], [-12.035, -6.034, 8.24], [-9.942, -0.999, 8.24], [-14.127, -11.069, 8.24], [-2.839, -0.999, 8.24], [-14.034, -8.171, 8.644], [-11.941, -3.136, 8.644], [-2.745, 1.899, 8.644], [-4.838, -3.136, 8.644], [-16.682, -9.197, 9.067], [-9.578, -9.197, 9.067], [-5.393, 0.873, 9.067], [-7.486, -4.162, 9.067], [-12.115, -9.726, 9.182], [-10.022, -4.692, 9.182], [-0.826, 0.343, 9.182], [-7.93, 0.343, 9.182], [-13.474, -6.167, 10.401], [-6.386, -6.163, 10.406], [-15.586, -11.209, 10.368], [-4.305, -1.135, 10.385], [-11.055, -11.801, 10.464], [-8.966, -6.81, 10.494], [-4.794, 3.252, 10.494], [-6.883, -1.787, 10.493], [-11.625, -7.797, 10.972], [-9.549, -2.752, 10.951], [-13.734, -12.836, 10.909], [-2.457, -2.75, 10.912], [-13.558, -9.991, 11.359], [-11.5, -4.901, 11.382], [-2.304, 0.124, 11.316], [-4.428, -4.893, 11.344], [-12.086, -12.702, 11.603], [-9.979, -7.683, 11.665], [-5.833, 2.378, 11.643], [-7.908, -2.648, 11.662], [-16.481, -9.338, 11.911], [-9.384, -9.368, 12.0], [-5.241, 0.692, 11.969], [-7.316, -4.332, 12.009], [-14.048, -7.387, 12.626], [-6.968, -7.331, 12.678], [-2.785, 2.731, 12.606], [-4.883, -2.292, 12.659], [-13.47, -9.081, 12.909], [-11.39, -3.995, 12.934], [-2.213, 1.033, 12.867], [-4.29, -3.99, 12.897], [-9.888, -6.758, 13.167], [-7.822, -1.704, 13.151], [-12.011, -11.826, 13.133], [-5.743, 3.3, 13.145], [-11.828, -9.033, 13.6], [-9.729, -3.942, 13.575], [-13.957, -14.026, 13.557], [-7.625, 1.1, 13.495], [-14.559, -9.815, 14.078], [-12.435, -4.74, 14.131], [-3.304, 0.299, 14.031], [-5.312, -4.729, 14.114], [-10.004, -10.594, 13.915], [-7.916, -5.504, 13.962], [-17.106, -10.527, 13.866], [-5.823, -0.465, 13.944], [-14.374, -4.384, 17.115], [-15.158, -0.538, 16.998], [-17.924, -7.253, 16.95], [-18.664, -3.285, 16.967], [-21.409, -10.06, 17.074], [-22.206, -6.176, 17.214], [-24.992, -12.827, 16.986], [-20.71, -13.933, 17.04], [-24.253, -16.766, 16.968], [-17.682, -1.11, 18.562], [-13.39, -2.148, 18.576], [-16.178, -8.885, 18.53], [-16.977, -5.016, 18.494], [-19.77, -11.767, 18.664], [-20.396, -7.854, 18.608], [-23.287, -14.545, 18.49], [-24.018, -10.627, 18.552], [-27.554, -13.411, 18.503], [-15.63, -2.72, 20.973], [-11.359, -3.839, 20.973], [-19.16, -5.517, 20.973], [-14.889, -6.636, 20.973], [-22.69, -8.314, 20.973], [-18.42, -9.433, 20.973], [-26.221, -11.111, 20.973], [-21.95, -12.23, 20.973], [-25.48, -15.027, 20.973], [-13.959, -4.398, 22.484], [-14.7, -0.482, 22.484], [-17.49, -7.195, 22.484], [-18.23, -3.279, 22.484], [-21.02, -9.992, 22.484], [-21.76, -6.076, 22.484], [-24.55, -12.79, 22.484], [-20.28, -13.908, 22.484], [-23.81, -16.706, 22.484], [-17.3, -1.042, 24.755], [-13.03, -2.16, 24.755], [-15.819, -8.874, 24.755], [-16.56, -4.958, 24.755], [-19.35, -11.671, 24.755], [-20.09, -7.755, 24.755], [-22.88, -14.468, 24.755], [-23.62, -10.552, 24.755], [-27.151, -13.349, 24.755], [-15.63, -2.72, 26.265], [-11.359, -3.839, 26.265], [-19.16, -5.517, 26.265], [-14.889, -6.636, 26.265], [-22.69, -8.314, 26.265], [-18.42, -9.433, 26.265], [-26.221, -11.111, 26.265], [-21.95, -12.23, 26.265], [-25.48, -15.027, 26.265]]}, "run_times": ["search of a film's placings with PET-MAD (150 atoms): 105 s on 16 vCPUs (AMD EPYC).", "r²SCAN+rVV10 relaxation of a slab, 5 runs (54 to 150 atoms): 164 to 425 s each on 16 vCPUs (AMD EPYC, Intel Xeon).", "r²SCAN+rVV10 relaxation of a joined cell (150 atoms): 572 s on 32 vCPUs (AMD EPYC).", "r²SCAN+rVV10 relaxation of a bare slab, 2 runs (96 atoms): 96 to 601 s each on 16 vCPUs (AMD EPYC, Intel Xeon).", "r²SCAN+rVV10 relaxation of a bare film in the DFT code, 2 runs (54 atoms): 87 to 133 s each on 16 vCPUs (AMD EPYC).", "r²SCAN+rVV10 single point of a crystal (12 atoms): 5 s on 16 vCPUs (AMD EPYC).", "HSE06 single point of a crystal (12 atoms): 27 s on 16 vCPUs (Intel Xeon).", "r²SCAN+rVV10 single point of a joined cell (150 atoms): 280 s on 32 vCPUs (Intel Xeon)."]}